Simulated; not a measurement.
{"formula": "ZnS", "space_group": "F-43m", "property": "core-level binding energy in X-ray photoemission", "of": {"line": "Zn 2p3/2"}, "method": {"name": "HSE06 without the valence electrons' spin–orbit coupling, with a core electron taken out of one atom in a supercell of 32 atoms, and the valence electrons relaxed (ΔSCF)", "program": "dft", "known_error": "In our tests without moments, this calculation in HSE06 put 15 measured lines of elements past Ti too low by 0.4 to 2.8 eV, so only differences between one element's crystals should be set against measurements."}, "notes": ["The hole leaves the supercell charged. The DFT code adds 0.45 eV for its periodic images, with the electrons' permittivity of 5.4 that it gives in r²SCAN.", "Counted from the valence band's top, an energy tells as much of that top as of the atom's charge, and a spectrum that is counted from the Fermi level would lie higher.", "The energies are the calculation's own, with no measured line to set their scale. In the supercell, the DFT code's search for a lower state of the electrons was off. Satellites, vibrations and surfaces are left out.", "The remaining notes are on the crystal's structure and ground state.", "The gap in r²SCAN is typically 20 to 30% too narrow, by our tests."], "structure": {"cell": {"a": 5.39}, "sites": [["Zn", "4a", 0, 0, 0], ["S", "4c", 0.25, 0.25, 0.25]], "relaxed_in": "r²SCAN", "starting_structure": "a measured one from the Crystallography Open Database"}, "values": {"binding_energy_from_the_valence_band_top_eV": 1017.89, "counted_from": "the valence band's top"}, "ground_state": {"method": "r²SCAN", "program": "dft", "energy_above_hull_meV_per_atom": 0, "magnetic_order": "none"}, "notes_on_the_results": {"notes": ["The same calculation in plain r²SCAN gives 1023.65 eV. Part of that difference is the core's own, and alike in all of the element's crystals."]}, "run_times": {"this_property": ["HSE06 single point (2 atoms, 128 k-points): 6 s on 16 vCPUs (AMD EPYC).", "r²SCAN DFPT permittivity and Born charges with their ground state (2 atoms, 432 k-points, 432-point k-mesh for the density and further k-points of its own for the field's response): 7 s on 4 vCPUs (AMD EPYC).", "pydefect, image-charge correction: 2 s on 4 vCPUs (AMD EPYC).", "HSE06 ΔSCF core-level binding energy from a ground state and a spin-polarised core-hole run (32 atoms, 2×2×2 k-mesh): 2.5 min on 16 vCPUs (AMD EPYC).", "r²SCAN single point (2 atoms, 128 k-points): 4 s on 4 vCPUs (AMD EPYC).", "r²SCAN ΔSCF core-level binding energy from a ground state and a spin-polarised core-hole run (32 atoms, 2×2×2 k-mesh): 17 s on 16 vCPUs (AMD EPYC).", "Together these used 48 vCPU-minutes."]}}